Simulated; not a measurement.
{"formula": "Cs2Ga3", "space_group": "I4/mmm", "property": "effective masses", "method": {"name": "r²SCAN without spin–orbit coupling or phonons, as the bare bands' conductivity masses, averaged over each edge's carriers at 300 K", "program": "The DFT code and BoltzTraP2 26.3.1", "known_error": "Our tests don't cover masses that fail their checks, or that are from a gap under 0.1 eV."}, "notes": ["Carrier masses, by BoltzTraP2 on the DFT code's bands in r²SCAN without spin–orbit coupling, whose gap is 0.06 eV. They are averaged over the carriers in all of a band edge's valleys at 300 K, with one relaxation time. Below, k is in the reciprocal axes of the conventional cell. The figures in these notes are only a guide, and aren't given as values."], "caution": "Some of these results are doubtful; see the notes after them.", "values": {"electron_mass_mₑ": null, "hole_mass_mₑ": null}, "structure": {"cell": {"a": 6.216, "c": 16.609}, "sites": [["Cs", "4d", 0, 0.5, 0.25], ["Cs", "4e", 0, 0, 0.389], ["Ga", "4e", 0, 0, 0.1226], ["Ga", "8i", 0.2926, 0, 0]], "relaxed_in": "r²SCAN", "starting_structure": "a calculated one, made by putting other elements into a structure from the Materials Project or the Crystallography Open Database and relaxing it with the learned potential PET-OMat"}, "ground_state": {"method": "r²SCAN", "program": "dft", "energy_above_hull_meV_per_atom": 1, "magnetic_order": "none"}, "notes_on_the_results": {"notes": ["Electrons, whose edge lies at Γ: 0.15 mₑ in the ab plane and 0.49 along c, with a harmonic mean of 0.19. Their density-of-states mass, with all bands and valleys, is 0.20 mₑ. At the edge's own wavevector, the next band lies 0.53 eV higher. Among the states within 0.1 eV of the edge, that vertical distance falls to about 0.44 eV.", "Holes, whose edge lies at the zone-boundary point k = (0.5, 0.5, 0): 0.50 mₑ in the ab plane and 4.02 along c, with a harmonic mean of 0.70. Their density-of-states mass, with all bands and valleys, is 1.35 mₑ. At the edge's own wavevector, the next band lies 0.61 eV lower. Among the states within 0.1 eV of the edge, that vertical distance falls to about 0.58 eV.", "With a gap under 0.1 eV the masses are unsure, since a slight error in the levels could close it, or change a light mass greatly.", "The remaining notes are on the crystal's structure and ground state.", "In r²SCAN, a gap as narrow as this crystal's is often half the real one, or less."]}, "run_times": {"this_property": ["r²SCAN single point with band energies (10 atoms, 147 k-points, bands at 27 k-points): 20 s on 4 vCPUs (Intel Xeon).", "r²SCAN single point with band energies, 5 runs (10 atoms, 147 k-points): from 14 s (bands at 100 k-points) to 26 s (bands at 191 k-points) on 16 vCPUs (Intel Xeon), summing to 1.7 min.", "BoltzTraP2, band interpolation and Boltzmann transport (10 atoms, 2 bands, 420 irreducible k-points): 11 s on 4 vCPUs (AMD EPYC).", "Together these used 29 vCPU-minutes."]}}